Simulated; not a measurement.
{"formula": "C18H8O2S2", "space_group": "P2_1/c", "property": "effective masses", "method": {"name": "r²SCAN+rVV10 without spin–orbit coupling or phonons, as the bare bands' conductivity masses, averaged over each edge's carriers at 300 K", "program": "The DFT code and BoltzTraP2 26.3.1", "known_error": "We have no test on crystals of molecules, whose masses depend strongly on the functional, and whose real carriers often hop as small polarons."}, "notes": ["A carrier's mass is the harmonic mean over directions.", "The distance to the next band is the least at one k-point, among the states within 0.1 eV of the edge.", "Values are capped at 50 mₑ. A heavier mass is only rough, and the interpolation's noise can make it far too light.", "Coordinates of k are in the reciprocal axes of the conventional cell."], "caution": "The crystal's structure or ground state is in some doubt; see the notes after the results.", "structure": {"cell": {"a": 6.242, "b": 5.319, "c": 18.718, "beta": 97.91}, "sites": [["C", "4e", 0.0353, 0.0563, 0.1167], ["C", "4e", 0.0452, 0.1754, 0.8566], ["C", "4e", 0.0893, 0.686, 0.4402], ["C", "4e", 0.1008, 0.7192, 0.1979], ["C", "4e", 0.2387, 0.1193, 0.152], ["C", "4e", 0.2505, 0.2648, 0.8869], ["C", "4e", 0.2886, 0.594, 0.4691], ["C", "4e", 0.3709, 0.1334, 0.9416], ["C", "4e", 0.4131, 0.7318, 0.5295], ["H", "4e", 0.0266, 0.6441, 0.9616], ["H", "4e", 0.0862, 0.5468, 0.2273], ["H", "4e", 0.3161, 0.0635, 0.3676], ["H", "4e", 0.3363, 0.2207, 0.6414], ["O", "4e", 0.3389, 0.5794, 0.0553], ["S", "4e", 0.3255, 0.6, 0.7149]], "relaxed_in": "r²SCAN+rVV10", "starting_structure": "a measured one from the Crystallography Open Database"}, "values": {"electron_mass_mₑ": 1.3, "electron_masses_by_direction_mₑ": {"at 21° from the normal to the bc plane": 0.56, "at 3° from [10−1]": 2.1, "along b": 8.5}, "electron_density_of_states_mass_mₑ": 2.9, "effective_density_of_conduction_states_at_300_K_per_cm3": 1.3e+20, "conduction_bottom_at": "zone-boundary point k = (0.5, 0, 0)", "distance_to_the_next_conduction_band_eV": 0.0, "hole_mass_mₑ": 1.6, "hole_masses_by_direction_mₑ": {"along a": 1.1, "along b": 1.1, "normal to the ab plane": "over 50"}, "hole_density_of_states_mass_mₑ": 2.8, "effective_density_of_valence_states_at_300_K_per_cm3": 1.2e+20, "valence_top_at": "zone-boundary point k = (0, 0.5, 0)", "distance_to_the_next_valence_band_eV": 0.0}, "ground_state": {"method": "r²SCAN+rVV10", "program": "dft", "energy_above_hull_meV_per_atom": 233, "magnetic_order": "none"}, "notes_on_the_results": {"notes": ["Holes, whose edge lies at the zone-boundary point k = (0, 0.5, 0): 1.06 mₑ along a, 1.06 along b and 85 normal to the ab plane, with a harmonic mean of 1.58. Their density-of-states mass, with all bands and valleys, is 2.76 mₑ. Two bands meet at the edge, to within 5 meV.", "The remaining notes are on the crystal's structure and ground state.", "In our tests on crystals of molecules, so narrow a gap in r²SCAN+rVV10 was typically 25 to 40% narrower than HSE06's, which may itself be too narrow."]}, "run_times": {"this_property": ["r²SCAN+rVV10 single point with band energies, 7 runs (60 atoms, 18 k-points): from 5 s (bands at 1 k-point) to 1.7 min (bands at 320 k-points) on 16 vCPUs, summing to 4.8 min.", "BoltzTraP2, band interpolation and Boltzmann transport (60 atoms, 6 bands, 722 irreducible k-points): 17 s on 4 vCPUs (AMD EPYC).", "Together these used 77 vCPU-minutes."]}}